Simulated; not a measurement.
{"material": "amorphous SiO₂/largely crystalline HfO₂ with an oxide layer of 50% Eu and 50% Nb", "family": "dipole layers between amorphous silica and largely crystalline hafnia", "design": {"dopant": "Eu", "codopant": "Nb", "share": 50}, "added_cations_1e14_per_cm2": {"Eu": 3.63, "Nb": 3.63}, "method": "Learned potentials made this structure. NEP89 quenched the two films, and PET-MAD relaxed them, and then, with every mass set to 25 u, melted the middle of the stack at 5000 K, held it at 3200 K for 4.5 ps, cooled it to 1400 K in 9 ps and then to 100 K, and relaxed it. r²SCAN in VASP at 420 eV (PAW, Γ point, dipole correction) then relaxed it for up to 12 steps, towards 0.12 eV/Å. Atoms tagged 0 stayed where the potentials put them, and those tagged 2 moved as one body. A threshold shift is the vacuum step of a blank, which is the same stack with a layer of HfO₂, less this stack's. The learned potential is poor for open 4f shells, so it melted Y in place of Eu, and only the DFT relaxation tells the two apart. There Eu is trivalent, with its 4f electrons held in the core, so their levels are left out of the gap. Our DFT code has no PAW file of Eu, Gd or Yb with 4f in the core, so VASP calculated these cells. The undoped ones are our DFT code's.", "check_against_measurements": "This method missed its check: for six elements, differences between mean shifts were 0.32 V off, where 0.25 was allowed and predicting no change gives 0.44. That supports a large change's direction, and not its size. The other quantities are unchecked. No measured shift was compared for Eu. No measured shift was compared for Nb.", "limits": "There is no silicon channel, gate metal or fixed charge, and the layer was put at the interface by hand. The potentials have no explicit long-range electrostatics. PET-MAD's energies favour large dipoles more than r²SCAN's do, so it probably exaggerates differences between layers. The slab's free faces can set its gap. The melt's height is fixed by an assumed volume for each oxide, which the added thickness mostly repeats.", "note": "This is one small glass. Its step scatters from glass to glass by 0.6 to 1.2 V, depending on the layer, so only the mean of many is a prediction. A state's shares are of its weight inside VASP's PAW spheres, and another division would give other shares.", "zero_of_the_shifts": "The blank only adds HfO₂ to HfO₂, which should shift nothing, yet its vacuum step lies 0.26 ± 0.05 V from that of the stack with no layer, for an unknown cause. So the zero of these shifts is unsure by about that much, and those from the blank were mostly more negative than the measured ones. This layer's mean shift is negative from the blank and positive from the stack with no layer, so the calculation doesn't show which way it moves a threshold.", "threshold_shift_of_all_cells_V": {"mean": -0.213, "standard_error": 0.067, "cells": 127, "mean_from_the_stack_with_no_layer": 0.052}, "r2SCAN": {"vacuum_step_hafnia_less_silica_eV": -1.296, "slab_gap_eV": 2.842, "highest_filled_state_shares": {"Si": 0.0, "O": 0.89, "Hf": 0.1, "Nb": 0.0, "Eu": 0.01}, "lowest_empty_state_shares": {"Si": 0.0, "O": 0.15, "Hf": 0.05, "Nb": 0.79, "Eu": 0.01}, "threshold_shift_V": -0.616, "largest_force_left_eV_per_angstrom": 0.229, "dopants": {"Eu": {"effective_coordination_number": 5.61, "oxygen_bond_angstrom": 2.302, "share_of_its_oxygens_on_Si": 0.19, "share_of_its_oxygens_on_Hf": 0.67}, "Nb": {"effective_coordination_number": 5.05, "oxygen_bond_angstrom": 1.98, "share_of_its_oxygens_on_Si": 0.25, "share_of_its_oxygens_on_Hf": 0.55}}, "Si_O_Si_bridges": 42, "oxygens_on_one_Si": 12, "O_O_bonds": 0}, "structure_from_the_learned_potentials": {"cell_angstrom": [10.5, 10.5, 30.0], "elements": "Si Si O O O O Si Si O Si Si Si O O Si O O O O O Si Si Si O Si Si O O Si Si O Si O O O O O Si Si O O O O O O O O O O O Si O Si O O O Si O O O Si O O O O O O O O Si Si O O O O O O O O Hf Hf O Hf Hf O O Hf O O Hf Hf O O O Hf O O O O O O O Hf O O Hf Hf Hf Hf O O Hf Hf O O O Hf Hf O O O O O O Hf O O Hf Hf O O O O Hf O O Hf O O O Hf O Hf O O O O Nb O Eu Nb O Nb Nb O O Eu O O O Eu O Eu O O O O O", "tags": "010100010111011111010101011000001110111100011011101101011010000110011010122222112222222112211212121211111112222112212221112122121212211111221111111111111111111111111111", "positions_angstrom": [[0.085, 1.847, 6.521], [1.063, 8.172, 9.521], [5.733, 1.923, 9.183], [4.265, 3.883, 12.904], [9.48, 2.924, 5.89], [9.494, 8.159, 6.461], [8.336, 3.964, 6.516], [0.817, 9.423, 12.108], [6.788, 7.422, 6.231], [4.961, 3.802, 11.476], [6.812, 1.708, 10.416], [3.442, 10.239, 13.171], [6.843, 3.628, 5.942], [3.216, 7.154, 11.733], [4.491, 8.11, 11.433], [3.989, 1.066, 13.935], [5.839, 7.594, 12.155], [9.886, 10.143, 11.973], [8.656, 5.58, 6.412], [7.838, 9.462, 13.339], [0.212, 9.227, 6.812], [0.19, 4.03, 11.787], [4.4, 2.756, 8.788], [0.919, 2.886, 12.772], [8.275, 7.118, 6.893], [8.695, 7.388, 9.998], [1.516, 9.2, 10.676], [4.267, 8.167, 5.45], [3.259, 9.254, 6.2], [3.869, 7.798, 8.568], [1.657, 8.867, 6.088], [5.261, 3.991, 6.203], [6.268, 2.798, 11.487], [7.97, 6.291, 10.915], [9.356, 10.352, 16.705], [4.216, 2.88, 5.578], [3.653, 6.236, 16.45], [1.196, 3.672, 16.872], [6.67, 6.211, 11.884], [3.934, 3.371, 10.228], [1.594, 2.156, 5.972], [10.28, 0.24, 6.325], [2.362, 7.375, 8.996], [4.784, 8.068, 9.851], [1.022, 8.094, 15.887], [8.092, 7.309, 8.513], [8.296, 1.766, 9.742], [3.698, 9.13, 14.337], [9.765, 1.251, 14.308], [3.715, 9.208, 7.77], [8.673, 5.234, 13.892], [8.253, 8.793, 10.609], [5.203, 6.975, 6.129], [8.246, 5.989, 17.064], [8.313, 3.641, 8.097], [5.846, 0.057, 15.789], [8.244, 9.83, 11.842], [0.012, 2.103, 8.122], [10.327, 7.207, 9.97], [4.516, 6.73, 7.568], [3.172, 1.799, 6.249], [5.078, 5.465, 5.503], [3.427, 1.845, 7.86], [9.414, 4.564, 12.611], [10.17, 3.524, 10.285], [3.462, 0.288, 5.692], [4.916, 3.97, 7.815], [9.112, 3.408, 18.321], [7.098, 0.404, 11.351], [9.313, 2.744, 8.991], [1.919, 6.61, 12.551], [0.502, 9.185, 8.43], [0.19, 9.275, 20.594], [4.164, 4.223, 22.738], [1.687, 2.468, 24.495], [4.496, 5.973, 24.549], [9.746, 2.465, 24.55], [1.687, 5.97, 24.496], [3.454, 9.461, 16.892], [7.526, 4.187, 16.755], [3.053, 9.47, 23.022], [6.936, 9.471, 24.494], [5.641, 7.719, 24.124], [0.389, 4.215, 24.125], [4.163, 0.721, 22.738], [1.636, 7.72, 22.537], [0.388, 7.716, 24.124], [2.698, 6.044, 20.901], [10.287, 8.076, 18.184], [0.392, 0.716, 24.125], [8.304, 9.468, 23.022], [0.139, 2.448, 16.469], [1.929, 3.392, 18.295], [9.416, 0.717, 22.737], [6.188, 4.2, 20.585], [6.886, 7.716, 22.537], [0.355, 2.812, 20.573], [1.687, 9.468, 24.495], [9.51, 6.43, 14.605], [6.938, 5.971, 24.497], [0.6, 5.16, 16.911], [5.124, 7.852, 18.759], [9.328, 4.113, 20.199], [1.868, 0.635, 15.502], [7.907, 0.608, 18.896], [1.973, 4.226, 20.29], [1.29, 7.526, 20.336], [3.052, 5.972, 23.023], [5.638, 0.719, 24.125], [4.495, 9.469, 24.549], [6.934, 2.468, 24.494], [2.859, 7.708, 15.485], [9.099, 9.341, 19.249], [9.746, 5.966, 24.547], [1.636, 4.219, 22.539], [4.029, 4.09, 19.344], [8.303, 2.466, 23.023], [8.303, 5.967, 23.022], [4.493, 2.472, 24.55], [7.993, 9.559, 20.971], [2.553, 0.636, 18.849], [8.111, 5.607, 20.894], [9.414, 4.215, 22.738], [7.97, 2.673, 20.89], [3.053, 2.471, 23.022], [6.886, 0.718, 22.538], [4.044, 2.026, 16.961], [5.638, 4.22, 24.126], [1.269, 0.717, 20.476], [6.883, 4.22, 22.539], [10.491, 0.583, 18.847], [1.636, 0.721, 22.538], [9.414, 7.718, 22.735], [6.486, 7.752, 20.415], [5.665, 4.552, 16.237], [5.473, 6.019, 20.512], [6.578, 0.669, 20.436], [0.38, 5.55, 20.009], [4.164, 7.721, 22.736], [9.746, 9.466, 24.549], [3.931, 9.364, 19.195], [2.743, 9.569, 20.907], [9.977, 6.713, 16.547], [5.437, 9.492, 20.696], [7.201, 5.719, 13.326], [5.604, 5.257, 11.129], [2.043, 3.486, 15.459], [3.919, 2.141, 18.969], [0.925, 7.922, 12.779], [4.982, 5.771, 18.12], [4.109, 0.477, 15.838], [1.249, 5.326, 11.81], [9.1, 1.574, 17.664], [0.884, 1.922, 14.486], [2.309, 8.142, 18.796], [1.823, 10.478, 12.896], [7.912, 0.187, 15.022], [6.686, 4.31, 18.703], [7.775, 7.93, 19.001], [5.105, 0.609, 18.832], [3.93, 4.527, 14.873], [2.801, 2.287, 20.767], [1.138, 9.798, 17.285], [5.354, 2.321, 20.485], [2.552, 6.272, 14.033], [7.739, 2.015, 16.495], [4.174, 9.662, 11.86], [8.403, 4.075, 14.969]]}, "structure_after_r2SCAN": {"cell_angstrom": [10.5, 10.5, 30.0], "elements": "Si Si O O O O Si Si O Si Si Si O O Si O O O O O Si Si Si O Si Si O O Si Si O Si O O O O O Si Si O O O O O O O O O O O Si O Si O O O Si O O O Si O O O O O O O O Si Si O O O O O O O O Hf Hf O Hf Hf O O Hf O O Hf Hf O O O Hf O O O O O O O Hf O O Hf Hf Hf Hf O O Hf Hf O O O Hf Hf O O O O O O Hf O O Hf Hf O O O O Hf O O Hf O O O Hf O Hf O O O O Nb O Eu Nb O Nb Nb O O Eu O O O Eu O Eu O O O O O", "tags": "010100010111011111010101011000001110111100011011101101011010000110011010122222112222222112211212121211111112222112212221112122121212211111221111111111111111111111111111", "positions_angstrom": [[0.085, 1.847, 6.521], [1.04, 8.149, 9.513], [5.733, 1.923, 9.183], [4.121, 3.824, 12.844], [9.48, 2.924, 5.89], [9.494, 8.159, 6.461], [8.336, 3.964, 6.516], [0.649, 9.32, 12.091], [6.788, 7.422, 6.231], [4.874, 3.775, 11.448], [6.796, 1.732, 10.418], [3.173, 10.059, 13.334], [6.843, 3.628, 5.942], [3.029, 7.003, 11.725], [4.312, 7.982, 11.495], [3.727, 0.848, 14.153], [5.666, 7.462, 12.201], [9.733, 10.043, 11.96], [8.656, 5.58, 6.412], [7.619, 9.274, 13.221], [0.212, 9.227, 6.812], [0.004, 3.867, 11.836], [4.4, 2.756, 8.788], [0.787, 2.702, 12.746], [8.275, 7.118, 6.893], [8.638, 7.372, 10.01], [1.451, 9.153, 10.708], [4.267, 8.167, 5.45], [3.259, 9.254, 6.2], [3.869, 7.798, 8.568], [1.657, 8.867, 6.088], [5.261, 3.991, 6.203], [6.203, 2.793, 11.498], [7.903, 6.316, 10.977], [8.703, 10.165, 16.485], [4.216, 2.88, 5.578], [2.919, 5.822, 16.485], [0.544, 3.206, 16.963], [6.54, 6.124, 11.856], [3.865, 3.317, 10.21], [1.594, 2.156, 5.972], [10.28, 0.24, 6.325], [2.362, 7.375, 8.996], [4.676, 8.077, 9.922], [0.494, 7.685, 15.894], [8.092, 7.309, 8.513], [8.281, 1.763, 9.747], [3.226, 8.9, 14.479], [9.348, 1.148, 14.188], [3.715, 9.208, 7.77], [8.314, 4.827, 13.908], [8.13, 8.803, 10.502], [5.203, 6.975, 6.129], [7.694, 5.65, 17.02], [8.313, 3.641, 8.097], [5.383, -0.401, 15.958], [8.102, 9.756, 11.789], [0.012, 2.103, 8.122], [10.278, 7.217, 9.988], [4.516, 6.73, 7.568], [3.172, 1.799, 6.249], [5.078, 5.465, 5.503], [3.427, 1.845, 7.86], [9.153, 4.168, 12.671], [10.109, 3.491, 10.279], [3.462, 0.288, 5.692], [4.916, 3.97, 7.815], [8.427, 3.046, 18.325], [7.03, 0.419, 11.366], [9.313, 2.744, 8.991], [1.705, 6.49, 12.533], [0.502, 9.185, 8.43], [-0.619, 8.746, 20.624], [3.294, 3.74, 22.778], [0.817, 1.985, 24.536], [3.626, 5.49, 24.59], [8.876, 1.983, 24.591], [0.818, 5.488, 24.537], [2.834, 9.025, 17.012], [6.923, 3.886, 16.771], [2.184, 8.987, 23.063], [6.066, 8.989, 24.535], [4.771, 7.236, 24.165], [-0.48, 3.732, 24.166], [3.294, 0.238, 22.779], [0.766, 7.238, 22.578], [-0.481, 7.234, 24.165], [1.898, 5.559, 20.973], [9.487, 7.817, 18.012], [-0.478, 0.233, 24.166], [7.434, 8.986, 23.063], [-0.419, 1.915, 16.649], [1.318, 2.933, 18.381], [8.546, 0.234, 22.778], [5.415, 3.74, 20.599], [6.016, 7.234, 22.578], [-0.448, 2.366, 20.568], [0.817, 8.985, 24.536], [9.205, 5.965, 14.64], [6.068, 5.489, 24.538], [-0.041, 4.692, 17.054], [4.412, 7.447, 18.809], [8.524, 3.667, 20.228], [1.444, 0.286, 15.51], [7.141, 0.079, 18.879], [1.161, 3.752, 20.369], [0.543, 7.05, 20.418], [2.183, 5.489, 23.064], [4.769, 0.236, 24.166], [3.626, 8.986, 24.59], [6.064, 1.985, 24.535], [2.348, 7.414, 15.589], [8.326, 8.847, 19.307], [8.877, 5.484, 24.588], [0.766, 3.736, 22.58], [3.336, 3.648, 19.51], [7.433, 1.983, 23.064], [7.434, 5.484, 23.063], [3.624, 1.99, 24.591], [7.163, 9.102, 21.015], [1.783, 0.171, 18.911], [7.302, 5.111, 20.972], [8.544, 3.732, 22.779], [7.167, 2.2, 20.913], [2.184, 1.989, 23.063], [6.016, 0.236, 22.579], [3.474, 1.746, 17.074], [4.769, 3.738, 24.167], [0.474, 0.232, 20.514], [6.014, 3.738, 22.58], [9.683, 0.105, 18.927], [0.766, 0.239, 22.578], [8.545, 7.235, 22.776], [5.698, 7.306, 20.474], [5.086, 4.305, 16.233], [4.72, 5.574, 20.573], [5.81, 0.178, 20.439], [-0.414, 5.094, 20.069], [3.295, 7.238, 22.777], [8.876, 8.984, 24.59], [3.146, 8.889, 19.268], [1.904, 9.084, 20.957], [9.459, 6.302, 16.572], [4.622, 9.049, 20.759], [6.963, 5.476, 13.26], [5.507, 5.212, 11.001], [1.411, 3.128, 15.531], [3.167, 1.706, 19.053], [0.743, 7.828, 12.766], [4.232, 5.341, 18.178], [3.649, 0.079, 16.069], [0.963, 5.222, 11.856], [8.365, 1.174, 17.691], [0.555, 1.597, 14.395], [1.558, 7.626, 18.872], [1.582, 10.401, 12.945], [7.318, 0.158, 14.817], [6.01, 3.89, 18.735], [7.096, 7.347, 19.156], [4.339, 0.101, 18.837], [3.391, 4.174, 14.826], [1.974, 1.822, 20.853], [0.403, 9.524, 17.208], [4.589, 1.822, 20.532], [2.267, 6.093, 14.009], [6.991, 1.753, 16.54], [3.973, 9.491, 12.062], [7.832, 3.714, 14.97]]}, "run_times": ["melt and quench of 2 cells with the learned potential PET-MAD, 64 runs (168 atoms): 2,501 to 6,194 s each on 4 vCPUs (AMD EPYC, Intel Xeon).", "r²SCAN relaxation in VASP, 128 runs (168 atoms): 1,434 to 18,487 s each on 16 vCPUs (AMD EPYC, Intel Xeon).", "HSE06 single point in VASP, 4 runs (168 atoms): 1,682 to 2,807 s each on 16 vCPUs (AMD EPYC, Intel Xeon)."]}